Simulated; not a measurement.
{"formula": "Pt3Al", "space_group": "Pm-3m", "property": "surface energy and work function", "of": {"face": "(1 1 1)", "termination": "Pt3Al, with Pt3Al at 2.24 Å beneath it as cut"}, "method": {"name": "r²SCAN on a slab", "program": "dft", "known_error": "In our r²SCAN tests, work functions were 0.2 eV too low on average and up to 0.7 (37 faces of 16 crystals), and five elements' mean surface energies within 21% of measurement; compounds' are untested."}, "notes": ["The surface stress is rough: in our test on one face of a metal, it went from 0.8 to 1.9 N/m with the mesh and the thickness.", "The cut breaks 22.9 Pt–Al (2.75 Å) and 22.9 Pt–Pt (2.75 Å) bonds per nm², for the two new faces together.", "The slab is bare and stoichiometric. A learned potential (PET-OMat) chose its cut and starting positions, from which r²SCAN relaxed it, with its middle held. A reconstruction may have been missed, and no other thickness was tried.", "The values leave out spin–orbit coupling.", "The remaining notes are on the crystal's structure and ground state.", "A real form can lie above another if it is made at high pressure or temperature. DFT can also misrank two forms, as r²SCAN puts rutile above anatase, and hcp Co above bcc."], "caution": "The crystal's structure or ground state is in some doubt; see the notes after the results.", "structure": {"cell": {"a": 3.889}, "sites": [["Pt", "3c", 0, 0.5, 0.5], ["Al", "1a", 0, 0, 0]], "relaxed_in": "r²SCAN", "starting_structure": "a calculated one from the Materials Project", "slab": {"atoms": 28, "thickness_A": 15.7, "surface_cell": {"a": 5.5, "b": 5.5, "gamma": 60.0}}}, "values": {"surface_energy_J_per_m2": 1.78, "work_function_eV": 5.09, "tensile_surface_stress_averaged_over_directions_N_per_m": 2.6, "outer_atoms_move_out_from_slab_middle_A": {"Al": -0.08, "Pt": -0.02}}, "ground_state": {"method": "r²SCAN", "program": "dft", "energy_above_hull_meV_per_atom": 17, "magnetic_order": "none"}, "notes_on_the_results": {"notes": ["The remaining notes are on the crystal's structure and ground state.", "The crystal lies 17 meV per atom above another structure of this formula, one from the Materials Project in space group P4/mbm."]}, "run_times": {"this_property": ["The learned potential PET-OMat, first guess at the structure, which DFT may not use (4 atoms): 12 s on 4 vCPUs (Intel Xeon).", "The learned potential PET-OMat, screening and relaxations of candidate slabs, 3 runs (at most 112 atoms): from 30 s (1 face) to 60 s (8 faces) on 16 vCPUs (AMD EPYC), summing to 2.5 min.", "r²SCAN relaxation in a fixed cell, 5 runs (cell with vacuum): from 15 s (16 atoms, 100 k-points, 5 steps) to 1.8 min (48 atoms, 36 k-points, 5 steps) on 16 vCPUs, summing to 3.4 min.", "r²SCAN relaxation in a fixed cell (48 atoms, 35 k-points, cell with vacuum, 5 steps): 4 s on one H100 GPU.", "r²SCAN single point, 9 runs: from 13 s (4 atoms, 3,332 k-points) to 4.0 min (48 atoms, 70 k-points, cell with vacuum) on 4 vCPUs, summing to 8.7 min.", "r²SCAN single point, 3 runs (cell with vacuum): from 31 s (24 atoms, 140 k-points) to 2.3 min (48 atoms, 81 k-points) on 16 vCPUs, summing to 3.5 min.", "Together these used 3.1 vCPU-hours and 4 s of an H100.", "These runs were for 6 cuts of its faces together."]}}